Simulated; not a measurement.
{"property": "adsorption energy", "adsorbate": "AlMe2(OiPr)", "adsorbate_name": "isopropoxodimethylaluminium", "adsorbate_formula": "C5H13AlO", "surface": "bare anatase TiO₂(101)", "series": ["Adsorption of compounds of Al on bare anatase TiO₂(101), changing the ligands", "Adsorption of AlMe2(OiPr) on bare oxides, changing the oxide"], "definition": "The energy of the slab with one adsorbate, less those of the relaxed clean slab and the free adsorbate, so that a negative one means binding. It has no zero-point, thermal or spin–orbit term.", "method": "Plane-wave PAW DFT in our DFT code, with a dipole correction and Gaussian smearing of 0.01 eV, extrapolated to none. r²SCAN+rVV10 relaxed the slabs at a cutoff of 570 eV with the Γ point. rev-vdW-DF2, RPBE-D3, HSE06-D3 and ωB97M-V are self-consistent single points on those structures, at 510 eV (570 for ωB97M-V). D3 is the dftd3 library's, with zero damping for RPBE and Becke–Johnson damping for HSE06. VASP 6.6.1 repeated the main single points at 600 eV, from two starts of the spins and with a free moment. The free adsorbate is in a box, at Γ, relaxed from a conformer that the learned potential OrbMol chose. Our DFT code's cutoffs are the middle of a smooth edge, and its single points have its search for lower electronic states. The slab's runs have no spin, and that with the adsorbate was tested for a magnetic state.", "slab": "The slab was cut from the bulk crystal, with 4 corrugated layers, of which the lowest is held. Its back is bare and relaxed. Its cell has 96 O and 48 Ti, and one adsorbate on one side, which is 0.86 per nm².", "search": "The learned potential PET-MAD with D3 and another learned potential proposed poses from 240 starts and 48 further moves. DFT took a few steps in 10 trials, and went on to relax 5. The search was for the whole molecule, and didn't look for its reactions, whose products may lie much lower. Starts were put in contact, so a barrier may lie between the gas and a structure here.", "known_errors": "Against 25 measured energies of small molecules on bare MgO, TiO₂ and ZnO, r²SCAN+rVV10 passed our check. It missed them by 0.12 eV on average (20% of their mean), always binding too strongly, and changes between like cases by 0.08 eV (23%). The other methods' errors in the energies were 9% in rev-vdW-DF2, 17% in RPBE-D3, 24% in HSE06-D3 and 19% in ωB97M-V. None of those adsorbates had Al, so this case counts as unchecked. In 76 adsorptions of molecules on silicon and, less often, its oxide and nitride, mostly weak ones, the mean differences from our values corrected to CCSD(T) were 8% (0.05 eV) for r²SCAN+rVV10, 10% for rev-vdW-DF2, 12% for ωB97M-V, 15% for RPBE-D3 and 17% for HSE06-D3. In 70 random cases, two searches that were at least as thorough as this one differed by over 0.05 eV in five (by up to 1.2 eV, or about 50%), and in a sixth only one of them found a minimum with the molecule whole. So a lower structure is missed in a few per cent or more. In 25 cases, 1.3 to 2 times the area moved the energy by 0.02 eV on average (1%), and 0.19 at most. In 27 cases on nine crystalline faces, a slab half as thick again moved it by 0.01 eV on average (1%) and 0.08 at most, but on rutile TiO₂(110) the thickness moved it by up to 0.3 eV (12%).", "notes": ["The energies count from a single molecule, but its vapour can be largely dimers or larger clusters, from which it would bind less strongly."], "adsorption_energy_eV": {"r²SCAN+rVV10": -2.68, "rev-vdW-DF2": -2.29, "RPBE-D3": -2.32, "HSE06-D3": -2.74, "ωB97M-V": -2.69, "r²SCAN+rVV10 in VASP": -2.7}, "agreement": "The 5 functionals agree on the sign. They span 0.45 eV, or 17% of r²SCAN+rVV10's value.", "log10_of_the_desorption_rate_per_s": {"about": "Only an estimate, which takes the binding energy for the barrier. Its prefactor of 1e16 per second is assumed, and could be off by two or three powers of ten. Each 0.1 eV of error in the energy is about another, and r²SCAN+rVV10 mostly binds too strongly, so the true rate is probably higher, and may lie outside the range. A reaction may come first.", "150 °C": {"r²SCAN+rVV10": -16, "range_over_the_functionals": [-17, -11]}, "300 °C": {"r²SCAN+rVV10": -8, "range_over_the_functionals": [-8, -4]}}, "in_r²SCAN+rVV10": {"geometry": {"about": "A bond here is a distance within 0.4 Å of the sum of two covalent radii, or 0.3 Å with H.", "binding": "Its O is bonded to 1 Ti of the surface; its Al is bonded to 1 O of the surface.", "bonds_to_the_surface": {"adsorbate O (which had bonds to 1 C and 1 Al) to surface Ti (which had bonds to 5 O)": {"ang": [2.03], "bond_index_ICOBI": [0.51]}, "adsorbate Al (which had bonds to 2 C and 1 O) to surface O (which had bonds to 2 Ti)": {"ang": [1.86], "bond_index_ICOBI": [0.53]}}, "height_of_its_lowest_O_over_the_outermost_O_ang": 1.14, "its_most_changed_bonds_free_and_adsorbed_ang": {"Al–O": [[1.698, 1.882]], "C–O": [[1.416, 1.466]], "Al–C": [[1.94, 1.982], [1.949, 1.959]]}, "largest_move_in_the_slab_but_for_H_ang": {"Ti": 0.29}, "shortest_distance_to_its_periodic_images_ang": 5.09}, "parts_of_the_energy_eV": {"straining_the_slab": 1.12, "straining_the_adsorbate": 1.15, "between_its_periodic_images_without_the_slab": -0.01, "joining_the_two_in_those_shapes": -4.94}, "rVV10's_term_within_the_whole_eV": -0.57, "bader_charges_e": {"net_on_the_adsorbate's_atoms": 0.2, "at_its_closest_bonds_before_and_after": {"adsorbate O (which had bonds to 1 C and 1 Al)": [-1.43, -1.31], "surface Ti (which had bonds to 5 O)": [2.29, 2.35], "adsorbate Al (which had bonds to 2 C and 1 O)": [2.4, 2.46], "surface O (which had bonds to 2 Ti)": [-1.04, -1.35]}}, "dipole_of_the_free_adsorbate_debye": 0.88, "shift_of_the_vacuum_level_on_adsorption_eV": -0.32, "other_relaxed_structures": [{"binding": "It is split into C4H10AlO (bonded to the surface's O and Ti) and CH3 (bonded to the surface's Ti). Within the adsorbate 1 Al–C bond opened.", "energy_from_the_same_zero_eV": -2.27}], "structure": {"about": "In Å, from the slab's nearest atom, with z along the outward normal.", "cell_ang": [[11.325, 0.0, 0.0], [0.0, 10.247, 0.0], [0.0, 0.0, 37.0]], "adsorbate": ["Al 0.26 0.99 1.55", "C -1.43 2.00 1.84", "H -2.24 1.60 1.22", "H -1.31 3.08 1.66", "H -1.81 1.93 2.86", "C 0.82 -0.37 2.84", "H 0.99 -0.02 3.86", "H 1.73 -0.89 2.51", "H 0.03 -1.13 2.90", "C 3.46 1.85 2.69", "C 2.41 2.85 2.23", "C 1.53 3.37 3.34", "O 1.57 2.28 1.17", "H 4.16 2.35 3.36", "H 4.01 1.45 1.84", "H 3.01 1.02 3.22", "H 2.93 3.70 1.77", "H 0.81 4.09 2.96", "H 0.99 2.55 3.83", "H 2.15 3.86 4.10"], "nearest_atoms_of_the_slab": ["O 0.00 0.00 0.00", "Ti 1.78 3.30 -0.57", "O 1.75 5.00 0.11", "O 3.63 -0.12 -0.03", "Ti -2.03 3.37 -0.79", "O -1.97 5.00 0.05", "O 3.69 2.86 -0.63", "O -0.14 2.88 -0.77", "O -3.89 -0.13 0.00", "O -2.01 1.43 -1.46", "O -3.90 2.85 -0.61", "O 1.78 1.47 -1.54", "Ti -3.89 1.03 -1.43", "Ti -0.10 1.13 -1.61", "Ti 3.65 1.05 -1.46", "O 5.55 4.97 0.03", "O 1.77 -2.22 -0.62", "O 5.55 1.43 -1.45", "Ti 5.55 3.37 -0.85", "Ti -0.09 -1.72 -0.87"]}}, "orbital_levels_from_the_vacuum_eV": {"about": "A thin slab's edges differ from a thick crystal's, and may be those of either face. An empty level within 1.2 eV of the vacuum is left out.", "r²SCAN+rVV10": {"clean_slab_over_the_whole_zone": {"highest_filled": -7.73, "lowest_empty": -4.96}, "free_adsorbate": {"highest_filled": -6.43}, "clean_slab_on_the_mesh": {"highest_filled": -7.85, "lowest_empty": -4.96}, "with_the_adsorbate_on_the_mesh": {"highest_filled": -6.26, "lowest_empty": -4.64, "shares_of_those_on_the_adsorbate": [0.94, 0.0]}}, "HSE06": {"clean_slab_over_the_whole_zone": {"highest_filled": -8.46, "lowest_empty": -4.55}, "free_adsorbate": {"highest_filled": -7.13}, "clean_slab_on_the_mesh": {"highest_filled": -8.58, "lowest_empty": -4.55}, "with_the_adsorbate_on_the_mesh": {"highest_filled": -6.87, "lowest_empty": -4.26, "shares_of_those_on_the_adsorbate": [0.95, 0.0]}}}, "runs_below": "They are those on the slab with its adsorbate, and any that ran out of memory. The references' had like inputs, and are left out with their warnings. The first steps were stopped after six on purpose, which our DFT code can call a failure.", "run_times": ["run in our DFT code that needed more memory, 4 runs: 39 to 425 s each on 8 vCPUs (AMD EPYC).", "relaxations with a learned potential, and not DFT (164 atoms): 47 s on one shared H100.", "search for poses with the learned potential PET-MAD-S 1.6.0 and D3 (164 atoms): 3,361 s on 16 vCPUs (AMD EPYC).", "r²SCAN+rVV10 first steps from several poses in our DFT code, 3 runs (164 atoms): 360 to 758 s each on 8 vCPUs (AMD EPYC).", "r²SCAN+rVV10 relaxation in our DFT code, 5 runs (164 atoms): 72 to 618 s each on 8 vCPUs (AMD EPYC, Intel Xeon).", "r²SCAN+rVV10 single point in our DFT code, 3 runs (164 atoms): 150 to 262 s each on 16 vCPUs (AMD EPYC).", "rev-vdW-DF2 and RPBE single points in our DFT code (164 atoms): 83 s on 8 vCPUs (AMD EPYC).", "HSE06 single point in our DFT code (164 atoms): 21 s on one H200.", "ωB97M-V single point in our DFT code (164 atoms): 34 s on one H200."]}